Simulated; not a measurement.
{"material": "amorphous Ta₅₁Ti₂₈Al₁₆Nb₅ oxide", "nominal_atomic_percent": {"Al": 5.0, "Nb": 1.56, "O": 68.75, "Ta": 15.94, "Ti": 8.75}, "how_its_cells_were_made": "The learned potential PET-MAD-S 1.6 cooled 6 melts of about 98 atoms (starting temperature 3900 to 4400 K) at 87 to 97 K/ps, with its pressure corrected to DFT's, to 45% of their starting temperature, and then to 300 K in a few ps. VASP, in r²SCAN+rVV10 without spin, then relaxed each glass's atoms and volume at 0 K. Springs kept the hot anions from pairing. So fast a quench leaves more disorder than a real glass has, and the composition may really crystallise or unmix.", "cell": "Number 3 of 6. One cell's values scatter about the glass's.", "atoms_in_the_cell": {"Al": 5, "Nb": 1, "O": 68, "Ta": 16, "Ti": 9}, "structure": {"method": "A learned potential's quench, last relaxed in r²SCAN+rVV10 by our DFT code.", "cubic_cell_side_angstrom": 11.051, "positions_angstrom": {"Al": [[0.65, 0.26, 4.67], [2.58, 2.62, 4.3], [7.51, 9.67, 10.13], [2.25, 4.76, 9.73], [1.91, 8.43, 4.99]], "Nb": [[1.45, 1.94, 8.73]], "O": [[6.04, 4.29, 1.05], [3.09, 1.34, 9.36], [0.25, 8.49, 4.5], [7.15, 5.57, 6.34], [0.39, 10.97, 3.0], [2.85, 4.25, 5.02], [10.95, 2.13, 1.4], [10.16, 10.47, 8.22], [10.97, 2.11, 7.45], [3.68, 1.18, 4.52], [11.02, 4.46, 1.63], [9.1, 3.89, 6.82], [4.64, 6.23, 4.96], [6.58, 0.23, 3.3], [7.81, 1.25, 6.78], [2.09, 7.22, 6.36], [8.48, 9.16, 6.29], [0.56, 4.62, 6.1], [1.37, 5.99, 3.27], [6.31, 7.87, 5.83], [0.85, 8.69, 8.98], [5.39, 6.63, 0.49], [1.21, 9.8, 0.29], [4.64, 9.85, 5.0], [6.81, 3.17, 8.29], [5.71, 1.36, 10.01], [5.08, 0.7, 7.2], [2.1, 5.08, 0.49], [8.35, 4.74, 2.21], [7.25, 10.4, 0.63], [4.39, 7.35, 7.82], [2.33, 3.2, 2.69], [8.82, 4.87, 9.62], [8.06, 6.76, 0.38], [4.07, 5.41, 2.39], [2.13, 1.26, 0.83], [6.33, 5.91, 8.66], [1.93, 10.21, 5.27], [10.9, 6.55, 10.62], [8.82, 9.66, 3.05], [6.33, 8.48, 9.7], [3.21, 7.81, 3.96], [8.48, 1.8, 1.96], [9.77, 3.15, 4.15], [3.11, 9.63, 7.5], [4.22, 4.86, 7.04], [2.35, 1.25, 6.99], [8.92, 6.96, 4.7], [4.0, 5.29, 9.88], [0.5, 0.68, 9.75], [1.02, 2.01, 4.88], [7.57, 10.81, 8.77], [1.18, 3.31, 10.09], [2.15, 7.55, 1.3], [10.15, 0.3, 5.49], [5.31, 9.13, 2.67], [6.48, 6.89, 3.13], [4.68, 1.2, 1.82], [4.01, 10.33, 11.0], [9.97, 10.73, 0.5], [2.23, 3.75, 8.03], [3.39, 8.03, 9.99], [1.88, 6.1, 8.55], [10.35, 7.31, 2.03], [3.04, 10.15, 2.41], [8.86, 6.77, 7.92], [9.11, 8.79, 9.97], [3.62, 3.12, 0.28]], "Ta": [[10.59, 3.11, 5.93], [9.26, 6.75, 9.96], [9.8, 8.16, 3.52], [5.14, 7.07, 9.68], [9.58, 3.3, 2.32], [7.85, 4.7, 8.01], [2.34, 5.13, 6.79], [4.07, 1.15, 11.03], [6.47, 1.27, 8.27], [6.91, 5.87, 1.62], [10.78, 9.98, 9.98], [2.46, 8.03, 8.32], [4.69, 10.97, 3.18], [9.0, 10.85, 6.85], [5.18, 8.05, 4.2], [3.49, 0.01, 6.31]], "Ti": [[7.95, 0.01, 2.1], [1.55, 3.18, 1.09], [0.87, 6.27, 1.49], [3.09, 5.74, 3.76], [8.09, 7.34, 6.25], [4.3, 4.77, 0.63], [2.84, 9.19, 0.89], [5.38, 6.17, 6.69], [0.54, 0.38, 1.32]]}}, "density": {"method": "The volume that VASP's r²SCAN+rVV10 gave after the learned potential's quench.", "known_error": "It was 4% from the measured density (root mean square) in 45 oxide glasses and dense films.", "g_per_cm3": 5.71}, "thermal_conductivity": {"method": "Calculated by the harmonic theory of Allen and Feldman, in r²SCAN+rVV10 without spin, by our plane-wave PAW DFT code. That relaxed the cell's atoms again at its volume, to 0.003 eV/Å, and found its force constants by perturbation theory, at 500 eV and Γ. They were interpolated to 4×4×4 wavevectors, with the long-ranged forces of the Born charges. A mode's diffusivity sums its couplings to the others by the heat flux, and we gave that sum's delta function a Gaussian's standard deviation of 1.2 meV, which is four spacings of the lower half of the modes. The modes have Bose–Einstein statistics, and the structure is frozen at every temperature. Anharmonicity, the long free paths of sound waves, any electrons' heat and a film's interfaces are left out.", "known_error": "It usually reads low, and it failed its check on films. For about 55 bulk oxide glasses at room temperature, it gave a median 0.8 of the measured value, and 0.65 to 1.1 for eight in ten. About a quarter of those were measured as diffusivities, which we multiplied by our own heat capacities. For 19 oxide and nitride films the median was 0.8 too, but that range was 0.5 to 1.6, and it predicted the changes between one laboratory's films no better than assuming none. In–Zn and In–Ga–Zn oxides read 0.45 to 0.75, and no oxide of Hf or Zr could be checked. Other temperatures are nearly unchecked, and the cold values can be much lower still, as Si₃N₄'s was at 100 K.", "at_300_k_w_per_m_k": 0.758, "along_x_y_and_z_at_300_k_w_per_m_k": [0.735, 0.78, 0.759], "by_temperature_w_per_m_k": {"100 K": 0.367, "150 K": 0.515, "200 K": 0.621, "250 K": 0.699, "300 K": 0.758, "400 K": 0.836, "500 K": 0.882, "600 K": 0.911}}, "dielectric_response": {"method": "Perturbation theory in r²SCAN+rVV10 by our DFT code, on a shifted 2×2×2 mesh, with the ions' part from the harmonic modes at Γ. One soft mode can dominate that part in a cell.", "known_error": "These weren't themselves checked against measurements. In 356 oxide cells both constants were a median 2% above those of a method in VASP, whose static constant erred by about 25% against measured oxides. That one was 1.6 to 1.8 times too high for five of nine films with much La or Zr, and only 0.4 to 0.6 of the four highest measured constants, those of Nb₂O₅, SrTa₂O₆, LaLuO₃ and a bismuth borate.", "electronic_dielectric_constant": 4.2, "static_dielectric_constant": 17.1, "mean_born_charges_e": {"Al": 3.22, "Nb": 6.84, "O": -2.46, "Ta": 6.25, "Ti": 4.93}}, "run_times": ["r²SCAN+rVV10 relaxation, perturbation theory with a field and Allen–Feldman sums in our DFT code (99 atoms): 505 s on 16 vCPUs (AMD EPYC)."]}